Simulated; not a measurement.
{"formula": "Rb5AuP2", "space_group": "P6_3/mmc", "property": "band gap", "method": {"name": "HSE06, without phonons or spin–orbit coupling, but for the values that name the coupling", "program": "dft", "known_error": "In our tests on 27 semiconductors to which it gave under 1 eV, HSE06 missed the measured gap by 0.2 eV on average."}, "notes": ["The change that spin–orbit coupling makes to the gap is from HSE06 made self-consistent with it."], "structure": {"cell": {"a": 5.849, "c": 19.136}, "sites": [["Rb", "2c", "1/3", "2/3", 0.25], ["Rb", "4e", 0, 0, 0.1492], ["Rb", "4f", "1/3", "2/3", 0.0489], ["Au", "2d", "1/3", "2/3", 0.75], ["P", "4f", "1/3", "2/3", 0.625]], "relaxed_in": "r²SCAN+rVV10", "starting_structure": "a calculated one, made by putting other elements into a structure from the Materials Project or the Crystallography Open Database and relaxing it with the learned potential PET-OMat"}, "values": {"band_gap_eV": 0.87, "gap_type": "indirect", "valence_top_at": "M", "conduction_bottom_at": "Γ", "least_direct_gap_eV": 1.08, "least_direct_gap_at": "Γ", "band_gap_with_spin_orbit_eV": 0.87, "least_direct_gap_with_spin_orbit_eV": 1.01}, "ground_state": {"method": "r²SCAN+rVV10", "program": "dft", "energy_above_hull_meV_per_atom": 0, "band_gap_eV": 0.47, "band_gap_with_spin_orbit_eV": 0.47, "magnetic_order": "none"}, "run_times": {"this_property": ["HSE06 single point with band energies (16 atoms, 50 k-points, bands at 4 k-points): 57 s on 32 vCPUs (Intel Xeon).", "HSE06 single point with band energies (16 atoms, 9 k-points, bands at 1 k-point): 16 s on 16 vCPUs (Intel Xeon).", "HSE06+SOC single point with band energies (16 atoms, 9 k-points, bands at 1 k-point): 79 s on 32 vCPUs (Intel Xeon).", "Together these used 77 vCPU-minutes."]}}